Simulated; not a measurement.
{"formula": "Zr8Fe2Zn", "space_group": "C2/m", "property": "plasma frequency and Fermi velocity", "method": {"name": "r²SCAN", "program": "The DFT code and BoltzTraP2 26.3.1", "known_error": "In our tests on 28 metals, its plasma frequencies missed the measured ones by 13% in the median and were mostly too high, most of all in the magnets Fe and FeSn, at 1.7 and 2.6 times the measured."}, "notes": ["BoltzTraP2 interpolated the bands from 2580 irreducible k-points. The sums over the Fermi surface are at 300 K, without spin–orbit coupling. The plasma frequency is Drude's, unscreened. All electrons are taken to have one mean free path λ, which isn't calculated. Correlations that make electrons heavier are left out.", "These are the figures of the magnetic order that is given, and can change much with that order.", "The remaining notes are on the crystal's structure and ground state.", "r²SCAN puts the magnetic metals Cr, Fe and Co too low in energy beside many of their compounds, so one that has been made can seem unstable, most of all where that element is among its competing phases.", "r²SCAN can give a metal moments that are too large, or that the real one lacks, and can choose the wrong order."], "values": {"plasma_frequency_eV": 1.72, "rms_fermi_velocity_1e5_m_per_s": 1.68, "resistivity_times_mean_free_path_1e-16_ohm_m2": 30.5, "lowest_plasma_frequency_eV": 1.63, "highest_plasma_frequency_eV": 1.85, "resistivity_times_mean_free_path_along_best_axis_1e-16_ohm_m2": 27.4, "resistivity_times_mean_free_path_along_worst_axis_1e-16_ohm_m2": 33.8}, "structure": {"cell": {"a": 15.387, "b": 4.532, "c": 7.017, "beta": 115.67}, "sites": [["Zr", "4i", 0.0944, 0, 0.465], ["Zr", "4i", 0.1834, 0, 0.9738], ["Zr", "4i", 0.3187, 0, 0.7143], ["Zr", "4i", 0.454, 0, 0.2446], ["Fe", "4i", 0.3109, 0, 0.3593], ["Zn", "2a", 0, 0, 0]], "relaxed_in": "r²SCAN", "starting_structure": "a calculated one from the Alexandria database"}, "ground_state": {"method": "r²SCAN", "program": "dft", "energy_above_hull_meV_per_atom": 122, "magnetic_order": "antiferromagnetic"}, "notes_on_the_results": {"notes": ["The plasma frequency is 1.85 eV at 8° from c, 1.66 at 8° from the normal to the bc plane and 1.63 along b, with a root mean square of 1.72. On their own k-mesh, these sums have 0.80 states per eV and atom at the Fermi level.", "The resistivity times λ is 27.4 × 10⁻¹⁶ Ω m² at 10° from c, 30.8 along b and 33.8 at 10° from the normal to the bc plane, with a harmonic mean of 30.5."]}, "run_times": {"this_property": ["r²SCAN single point with band energies, 17 runs (22 atoms, 216 k-points, spin-polarised): from 1.8 min (bands at 54 k-points) to 5.9 min (bands at 320 k-points) on 16 vCPUs (Intel Xeon), summing to 59 min.", "BoltzTraP2, band interpolation and Boltzmann transport, 5 runs (22 atoms): from 3 s (30 bands, 54 irreducible k-points) to 39 s (34 bands, 2,580 irreducible k-points) on 4 vCPUs (AMD EPYC), summing to 59 s.", "Together these used 16 vCPU-hours."]}}